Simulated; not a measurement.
{"formula": "Sc2VMoO6", "space_group": "R3", "property": "electric field gradients and quadrupole couplings", "method": {"name": "r²SCAN+U (U = 1 eV on V and 2.7 eV on Mo)", "program": "our DFT code", "known_error": "In our tests on 74 crystals, none a known magnet or with a U, 83 quadrupole couplings lay typically 10% from the measured ones, but small ones can be far off, and in four salts with nearly degenerate d orbitals Fe's Mössbauer splittings were mostly 1.6 to 3 times too large."}, "notes": ["The gradients are for atoms at rest. Vzz is the tensor's principal value of largest size. A coupling is the size of eQVzz/h, for the isotope's tabulated quadrupole moment Q (Stone, IAEA, INDC(NDS)-0833, 2021). A site's number counts its element's sites in the structure's order.", "The gradients are those of the magnetic state, whose order, uneven filling of the orbitals or slight distortion can give a site a gradient or an asymmetry that the structure's symmetry forbids. Where it makes a site's atoms differ, the largest is given. An NQR line leaves out the hyperfine field of that order, which would split it.", "The remaining notes are on the crystal's structure and ground state.", "In r²SCAN+U, our DFT code puts Mo₂O₃, of which our lists have no measured sample, 0.2 eV per Mo below a mixture of Mo and MoO₂, with the metal at its fitted energy. VASP, whose U acts on other orbitals, puts it 0.1 eV above. So the energy of a reaction in which trivalent Mo changes its valence is unsure by a few tenths of an eV per Mo, which can bear on the energy above the hull.", "The gap in r²SCAN+U may be too narrow, but a U on Mo or W can also open a gap in a crystal that is really a metal.", "r²SCAN+U can choose the wrong magnetic order, or give one to a crystal that really has none."], "caution": "The crystal's structure or ground state is in some doubt; see the notes after the results.", "values": {"sites": {"Sc1": {"Vzz_1e21_V_per_m2": 2.79, "asymmetry": 0.0, "isotope": "45Sc", "quadrupole_coupling_size_MHz": 14.9, "highest_NQR_line_MHz": 3.18}, "Sc2": {"Vzz_1e21_V_per_m2": 1.68, "asymmetry": 0.0, "isotope": "45Sc", "quadrupole_coupling_size_MHz": 8.95, "highest_NQR_line_MHz": 1.92}, "V": {"Vzz_1e21_V_per_m2": 8.1, "asymmetry": 0.0, "Vzz_axis": "along c", "isotope": "51V", "quadrupole_coupling_size_MHz": 10.2, "highest_NQR_line_MHz": 2.18}, "Mo": {"Vzz_1e21_V_per_m2": 0.38, "asymmetry": 0.0, "isotope": "95Mo", "quadrupole_coupling_size_MHz": 0.201, "highest_NQR_line_MHz": 0.06}, "O1": {"Vzz_1e21_V_per_m2": 3.65, "asymmetry": 0.41, "isotope": "17O", "quadrupole_coupling_size_MHz": 2.26, "highest_NQR_line_MHz": 0.658}, "O2": {"Vzz_1e21_V_per_m2": 3.84, "asymmetry": 0.32, "isotope": "17O", "quadrupole_coupling_size_MHz": 2.38, "highest_NQR_line_MHz": 0.699}}}, "structure": {"cell": {"a": 5.271, "c": 14.189}, "sites": [["Sc", "3a", 0, 0, 0], ["Sc", "3a", 0, 0, 0.499], ["V", "3a", 0, 0, 0.7058], ["Mo", "3a", 0, 0, 0.2056], ["O", "9b", -0.002, 0.7056, 0.6094], ["O", "9b", 0.033, 0.3512, 0.7732]], "relaxed_in": "r²SCAN+U (U = 1 eV on V and 2.7 eV on Mo)", "starting_structure": "a calculated one from the Alexandria database"}, "ground_state": {"method": "r²SCAN+U", "program": "our DFT code", "energy_above_hull_meV_per_atom": 32, "magnetic_order": "antiferromagnetic"}, "notes_on_the_results": {"notes": ["By Löwdin's projections, V's d orbitals hold 3.26 electrons, and dxy + dx²−y² − (dxz + dyz)/2 − dz² is +0.52, with z along the axis of Vzz. These counts move charge from anions to cations, so they compare only between sites with like neighbours, and to about 0.03 electron. A positive imbalance makes Vzz more positive, but uneven p orbitals, which aren't counted, often outweigh it.", "The remaining notes are on the crystal's structure and ground state.", "The electrons with a U may settle in several states, and this is the lowest that a search found in this cell."]}, "run_times": {"this_property": ["Our DFT code, r²SCAN+U single point with electric field gradients (20 atoms, 196 k-points, spin-polarised): 34 s on 16 vCPUs (AMD EPYC).", "Our DFT code, r²SCAN+U single point (20 atoms, 196 k-points, spin-polarised): 34 s on 16 vCPUs (AMD EPYC).", "Together these used 18 vCPU-minutes."]}}